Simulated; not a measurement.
{"formula": "Ba2NbVO6", "space_group": "I4/mmm", "property": "band gap", "method": {"name": "HSE06, without phonons or spin–orbit coupling", "program": "dft", "known_error": "In our tests on seven magnetic oxides of Ti or V, HSE06's gap was 0.9 to 2.2 eV wider than the measured one."}, "notes": ["Whether the gap is direct is judged in the zone of the magnetic cell, which is twice as large as the crystal's primitive cell and folds its bands.", "HSE06 can hold up moments and open a false gap in a compound that is really a metal, as many with one d electron or a mixed valence are.", "The remaining notes are on the crystal's structure and ground state.", "r²SCAN+U can choose the wrong magnetic order, or give one to a crystal that really has none."], "caution": "The crystal's structure or ground state is in some doubt; see the notes after the results.", "structure": {"cell": {"a": 5.687, "c": 8.216}, "sites": [["Ba", "4d", 0, 0.5, 0.25], ["Nb", "2a", 0, 0, 0], ["V", "2b", 0, 0, 0.5], ["O", "4e", 0, 0, 0.2429], ["O", "8h", 0.2498, 0.2498, 0]], "relaxed_in": "r²SCAN+U (U = 1 eV on V)", "starting_structure": "a calculated one from the Materials Project"}, "values": {"band_gap_eV": 1.73, "gap_type": "indirect", "least_direct_gap_eV": 1.79, "sizes_of_the_largest_moments_within_atomic_spheres_μB": {"V": 1.51}}, "ground_state": {"method": "r²SCAN+U", "program": "dft", "energy_above_hull_meV_per_atom": 0, "band_gap_eV": 0.54, "magnetic_order": "antiferromagnetic"}, "notes_on_the_results": {"notes": ["The remaining notes are on the crystal's structure and ground state.", "The lowest calculated mixture of competing phases rests on the fitted energy of V, with which that metal's compounds are usually off by 0.1 eV for each of its atoms, and seldom by over 0.3. Alloys and other metal-rich compounds of V are left out in r²SCAN+U, and one of them might lower the mixture."]}, "run_times": {"this_property": ["HSE06 single point (20 atoms, 32 k-points, spin-polarised): 22 s on 16 vCPUs (AMD EPYC)."]}}